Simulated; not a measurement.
{"material": "amorphous SiO₂/largely crystalline HfO₂ with an oxide layer of 50% La and 50% Mg", "family": "dipole layers between amorphous silica and largely crystalline hafnia", "design": {"dopant": "La", "codopant": "Mg", "share": 50}, "added_cations_1e14_per_cm2": {"La": 3.63, "Mg": 3.63}, "method": "Learned potentials made this structure. NEP89 quenched the two films, and PET-MAD relaxed them, and then, with every mass set to 25 u, melted the middle of the stack at 5000 K, held it at 3200 K for 4.5 ps, cooled it to 1400 K in 9 ps and then to 100 K, and relaxed it. r²SCAN at 500 eV (PAW, Γ point, dipole correction) then relaxed it for up to 12 steps, towards 0.12 eV/Å. Atoms tagged 0 stayed where the potentials put them, and those tagged 2 moved as one body. The undoped stacks' and crystalline oxides' values were calculated beforehand in the DFT code, with the same PAW files. A threshold shift is the vacuum step of a blank, which is the same stack with a layer of HfO₂, less this stack's.", "check_against_measurements": "This method missed its check: for six elements, differences between mean shifts were 0.32 V off, where 0.25 was allowed and predicting no change gives 0.44. That supports a large change's direction, and not its size. The other quantities are unchecked.", "limits": "There is no silicon channel, gate metal or fixed charge, and the layer was put at the interface by hand. The potentials have no explicit long-range electrostatics. PET-MAD's energies favour large dipoles more than r²SCAN's do, so it probably exaggerates differences between layers. The slab's free faces can set its gap. The melt's height is fixed by an assumed volume for each oxide, which the added thickness mostly repeats.", "note": "This is one small glass. Its step scatters from glass to glass by 0.6 to 1.2 V, depending on the layer, so only the mean of many is a prediction. A state's shares are as the DFT code divides it among the atoms, and another division would give other shares.", "zero_of_the_shifts": "The blank only adds HfO₂ to HfO₂, which should shift nothing, yet its vacuum step lies 0.26 ± 0.05 V from that of the stack with no layer, for an unknown cause. So the zero of these shifts is unsure by about that much, and those from the blank were mostly more negative than the measured ones.", "threshold_shift_of_all_cells_V": {"mean": -0.512, "standard_error": 0.077, "cells": 128, "mean_from_the_stack_with_no_layer": -0.247}, "r2SCAN": {"vacuum_step_hafnia_less_silica_eV": -1.529, "slab_gap_eV": 4.008, "highest_filled_state_shares": {"Si": 0.0, "O": 0.95, "Hf": 0.03, "Mg": 0.0, "La": 0.02}, "lowest_empty_state_shares": {"Si": 0.0, "O": 0.41, "Hf": 0.58, "Mg": 0.0, "La": 0.01}, "threshold_shift_V": 0.136, "largest_force_left_eV_per_angstrom": 0.033, "dopants": {"La": {"effective_coordination_number": 4.77, "oxygen_bond_angstrom": 2.383, "share_of_its_oxygens_on_Si": 0.42, "share_of_its_oxygens_on_Hf": 0.58}, "Mg": {"effective_coordination_number": 4.12, "oxygen_bond_angstrom": 2.037, "share_of_its_oxygens_on_Si": 0.71, "share_of_its_oxygens_on_Hf": 0.29}}, "Si_O_Si_bridges": 39, "oxygens_on_one_Si": 18, "O_O_bonds": 0}, "structure_from_the_learned_potentials": {"cell_angstrom": [10.5, 10.5, 29.0], "elements": "Si O O O O O O O O O Si Si O Si O O O O O Si O O Si Si Si O O Si O O O O O Si Si Si Si O O O Si O Si O O Si O Si O O O O O O O Si Si O O Si O Si Si O O Si O O O O O Si Hf Hf O Hf Hf O O O Hf O Hf O O O O O O O O O O O Hf Hf O O O O O O O O O O O Hf O O O Hf O Hf Hf O Hf O O Hf O Hf Hf O O Hf O O Hf O O Hf Hf O Hf O O O Hf O Hf O O Hf Mg Mg O O La Mg O O O O O La La O Mg O O La", "tags": "010010000000111110100001100110100011110101010110101010110010011000011110111212122212222222211122112221121221121212111212122211122111212111121221111111111111111111", "positions_angstrom": [[1.001, 0.464, 6.489], [0.879, 9.182, 10.216], [0.733, 9.462, 5.863], [10.414, 1.648, 6.148], [5.947, 0.535, 18.049], [9.079, 9.995, 8.827], [3.467, 5.588, 7.702], [7.79, 6.24, 5.501], [2.524, 7.428, 5.876], [0.857, 7.606, 7.814], [3.625, 1.691, 6.953], [9.263, 5.832, 6.084], [0.17, 3.675, 10.687], [6.196, 7.127, 13.354], [9.476, 2.403, 12.629], [7.17, 1.8, 15.933], [6.74, 6.059, 12.232], [1.061, 4.887, 8.051], [10.476, 8.377, 15.403], [0.24, 6.236, 8.444], [2.949, 3.075, 7.44], [9.174, 3.035, 8.181], [0.988, 7.881, 6.212], [9.825, 3.793, 13.523], [4.149, 3.337, 10.756], [4.939, 6.402, 5.553], [7.831, 2.153, 6.123], [9.742, 2.362, 11.009], [0.099, 6.26, 10.064], [4.55, 7.909, 7.633], [4.892, 1.971, 10.278], [6.599, 3.22, 8.181], [0.977, 0.293, 8.095], [2.572, 4.368, 8.314], [7.279, 0.626, 17.034], [0.105, 10.32, 9.405], [0.374, 5.199, 11.303], [7.501, 9.318, 10.779], [10.41, 6.859, 5.492], [6.524, 0.587, 12.781], [3.802, 6.824, 6.668], [8.226, 2.408, 10.401], [9.294, 2.764, 6.557], [7.655, 4.851, 9.917], [5.089, 1.95, 6.285], [6.418, 5.587, 10.708], [2.958, 3.935, 9.815], [7.906, 3.385, 9.158], [7.67, 9.793, 16.121], [3.947, 0.714, 8.186], [6.981, 8.525, 13.213], [9.305, 6.053, 7.708], [10.499, 1.076, 10.455], [6.349, 5.993, 7.663], [5.241, 4.508, 10.825], [7.464, 9.826, 12.35], [7.565, 9.588, 9.157], [6.233, 4.165, 5.726], [6.596, 6.684, 14.917], [6.339, 5.727, 6.056], [6.504, 0.295, 8.931], [4.924, 0.516, 9.483], [0.98, 7.349, 16.149], [2.498, 0.951, 6.041], [7.126, 8.416, 8.138], [6.422, 2.822, 6.594], [9.533, 4.225, 5.832], [9.788, 5.125, 12.552], [5.794, 6.914, 9.932], [3.639, 2.968, 12.242], [4.318, 9.941, 10.521], [5.906, 7.376, 8.368], [1.961, 3.506, 19.314], [9.1, 2.366, 19.401], [7.298, 1.81, 19.983], [8.883, 7.021, 23.08], [5.24, 5.566, 19.113], [1.879, 8.275, 21.496], [0.853, 3.522, 13.974], [1.882, 0.3, 21.69], [3.632, 9.687, 21.979], [5.381, 8.275, 21.497], [7.153, 7.823, 16.572], [0.135, 5.871, 23.503], [3.632, 3.064, 23.45], [8.882, 5.548, 21.694], [0.132, 8.311, 23.452], [5.38, 3.025, 21.494], [7.128, 3.063, 23.45], [7.131, 8.314, 23.455], [3.633, 0.624, 23.504], [10.13, 6.764, 19.474], [8.736, 0.785, 17.887], [5.877, 3.635, 18.44], [3.632, 4.436, 21.979], [0.132, 9.686, 21.982], [0.552, 1.759, 19.479], [1.81, 5.615, 11.903], [0.132, 3.063, 23.448], [7.131, 0.624, 23.509], [1.882, 3.026, 21.494], [6.392, 7.248, 18.424], [3.306, 1.851, 19.281], [3.632, 5.873, 23.506], [5.269, 8.725, 16.86], [8.881, 8.275, 21.497], [5.384, 0.3, 21.69], [1.881, 0.321, 19.187], [4.648, 5.447, 17.176], [5.381, 5.55, 21.691], [0.488, 5.802, 16.317], [7.131, 9.686, 21.984], [1.158, 8.126, 17.594], [1.883, 7.02, 23.077], [5.447, 2.082, 19.461], [8.696, 3.672, 14.643], [10.024, 9.883, 16.911], [8.881, 0.299, 21.695], [3.553, 9.737, 19.782], [5.382, 1.771, 23.078], [3.839, 7.231, 19.259], [8.882, 1.772, 23.079], [5.381, 7.021, 23.08], [7.13, 5.874, 23.504], [3.711, 4.411, 19.919], [5.209, 8.888, 18.896], [7.02, 9.186, 19.897], [0.132, 0.624, 23.504], [1.883, 1.773, 23.077], [0.004, 4.139, 19.815], [1.741, 5.585, 18.567], [1.682, 7.46, 19.452], [7.13, 4.437, 21.979], [2.49, 7.069, 15.614], [0.133, 4.437, 21.978], [8.927, 10.184, 12.944], [7.166, 5.576, 19.963], [8.288, 6.043, 17.171], [8.18, 7.458, 19.587], [1.884, 5.551, 21.687], [10.009, 5.296, 18.049], [3.628, 8.314, 23.449], [8.881, 3.025, 21.495], [2.823, 5.153, 16.525], [8.432, 1.278, 14.218], [2.527, 4.316, 13.196], [3.228, 4.075, 14.995], [0.568, 9.41, 19.807], [7.087, 4.191, 16.243], [0.073, 9.581, 13.765], [1.935, 9.098, 13.237], [4.612, 7.472, 13.194], [10.182, 0.536, 15.232], [1.391, 0.23, 17.267], [3.641, 0.731, 14.384], [2.651, 8.319, 11.268], [3.796, 8.984, 14.781], [8.906, 3.594, 17.864], [4.683, 1.277, 12.77], [8.752, 8.434, 17.864], [1.961, 3.392, 17.305], [1.903, 1.906, 15.399]]}, "structure_after_r2SCAN": {"cell_angstrom": [10.5, 10.5, 29.0], "elements": "Si O O O O O O O O O Si Si O Si O O O O O Si O O Si Si Si O O Si O O O O O Si Si Si Si O O O Si O Si O O Si O Si O O O O O O O Si Si O O Si O Si Si O O Si O O O O O Si Hf Hf O Hf Hf O O O Hf O Hf O O O O O O O O O O O Hf Hf O O O O O O O O O O O Hf O O O Hf O Hf Hf O Hf O O Hf O Hf Hf O O Hf O O Hf O O Hf Hf O Hf O O O Hf O Hf O O Hf Mg Mg O O La Mg O O O O O La La O Mg O O La", "tags": "010010000000111110100001100110100011110101010110101010110010011000011110111212122212222222211122112221121221121212111212122211122111212111121221111111111111111111", "positions_angstrom": [[1.001, 0.464, 6.489], [0.865, 9.192, 10.211], [0.733, 9.462, 5.863], [10.414, 1.648, 6.148], [6.177, 0.574, 17.673], [9.079, 9.995, 8.827], [3.467, 5.588, 7.702], [7.79, 6.24, 5.501], [2.524, 7.428, 5.876], [0.857, 7.606, 7.814], [3.625, 1.691, 6.953], [9.263, 5.832, 6.084], [0.201, 3.717, 10.635], [6.306, 7.094, 13.202], [9.518, 2.5, 12.616], [7.379, 1.863, 15.604], [6.974, 6.116, 12.094], [1.061, 4.887, 8.051], [10.57, 8.364, 15.018], [0.24, 6.236, 8.444], [2.949, 3.075, 7.44], [9.174, 3.035, 8.181], [0.988, 7.881, 6.212], [9.994, 3.904, 13.459], [4.222, 3.369, 10.692], [4.939, 6.402, 5.553], [7.831, 2.153, 6.123], [9.771, 2.412, 10.99], [0.074, 6.313, 10.042], [4.55, 7.909, 7.633], [5.042, 2.114, 10.098], [6.599, 3.22, 8.181], [0.977, 0.293, 8.095], [2.572, 4.368, 8.314], [7.521, 0.68, 16.685], [0.102, 10.335, 9.406], [0.433, 5.246, 11.234], [7.458, 9.19, 10.731], [10.41, 6.859, 5.492], [6.608, 0.577, 12.616], [3.802, 6.824, 6.668], [8.24, 2.436, 10.415], [9.294, 2.764, 6.557], [7.662, 4.864, 9.85], [5.089, 1.95, 6.285], [6.457, 5.606, 10.655], [3.014, 3.992, 9.799], [7.906, 3.385, 9.158], [7.915, 9.88, 15.734], [3.947, 0.714, 8.186], [7.011, 8.559, 13.238], [9.305, 6.053, 7.708], [10.512, 1.114, 10.435], [6.349, 5.993, 7.663], [5.263, 4.57, 10.926], [7.509, 9.792, 12.257], [7.565, 9.588, 9.157], [6.233, 4.165, 5.726], [6.715, 6.579, 14.719], [6.339, 5.727, 6.056], [6.504, 0.295, 8.931], [4.961, 0.604, 9.459], [1.116, 7.347, 15.715], [2.498, 0.951, 6.041], [7.126, 8.416, 8.138], [6.422, 2.822, 6.594], [9.533, 4.225, 5.832], [9.892, 5.231, 12.491], [5.754, 6.913, 9.915], [3.651, 2.854, 12.092], [4.371, 10.191, 10.659], [5.906, 7.376, 8.368], [2.172, 3.574, 18.885], [9.323, 2.393, 19.001], [7.513, 1.854, 19.582], [9.101, 7.088, 22.64], [5.423, 5.658, 18.724], [2.097, 8.342, 21.056], [1.05, 3.597, 13.737], [2.1, 0.367, 21.25], [3.85, 9.754, 21.54], [5.6, 8.342, 21.058], [7.396, 7.9, 16.176], [0.353, 5.938, 23.064], [3.85, 3.131, 23.011], [9.1, 5.615, 21.254], [0.35, 8.378, 23.012], [5.598, 3.091, 21.054], [7.346, 3.13, 23.01], [7.349, 8.38, 23.015], [3.851, 0.691, 23.064], [10.349, 6.792, 19.071], [8.982, 0.825, 17.521], [6.051, 3.694, 18.082], [3.85, 4.503, 21.539], [0.35, 9.752, 21.542], [0.785, 1.805, 19.049], [1.904, 5.683, 11.728], [0.35, 3.129, 23.009], [7.349, 0.69, 23.069], [2.1, 3.092, 21.054], [6.595, 7.318, 18.009], [3.534, 1.94, 18.857], [3.851, 5.94, 23.067], [5.518, 8.81, 16.458], [9.099, 8.342, 21.058], [5.602, 0.366, 21.25], [2.139, 0.4, 18.774], [4.824, 5.516, 16.81], [5.599, 5.617, 21.251], [0.652, 5.803, 15.888], [7.349, 9.753, 21.544], [1.308, 8.147, 17.15], [2.101, 7.087, 22.638], [5.663, 2.117, 19.069], [8.978, 3.949, 14.653], [10.292, 9.887, 16.574], [9.099, 0.366, 21.255], [3.819, 9.847, 19.379], [5.6, 1.838, 22.638], [4.033, 7.322, 18.846], [9.1, 1.838, 22.639], [5.599, 7.088, 22.64], [7.348, 5.941, 23.064], [3.893, 4.512, 19.502], [5.45, 8.967, 18.503], [7.251, 9.243, 19.478], [0.35, 0.69, 23.065], [2.101, 1.839, 22.638], [0.229, 4.188, 19.403], [1.943, 5.641, 18.131], [1.862, 7.497, 19.02], [7.348, 4.504, 21.539], [2.636, 7.079, 15.201], [0.351, 4.503, 21.539], [9.011, 10.14, 12.72], [7.366, 5.63, 19.553], [8.503, 6.154, 16.883], [8.406, 7.486, 19.15], [2.103, 5.617, 21.248], [10.193, 5.31, 17.626], [3.846, 8.381, 23.01], [9.099, 3.092, 21.056], [3.016, 5.202, 16.131], [8.578, 1.166, 14.016], [2.704, 4.374, 12.954], [3.534, 4.103, 14.667], [0.801, 9.469, 19.334], [7.172, 4.255, 15.943], [0.225, 9.583, 13.421], [2.082, 9.062, 12.998], [4.732, 7.362, 12.954], [10.421, 0.537, 14.891], [1.705, 0.226, 16.86], [3.798, 0.658, 14.094], [2.712, 8.248, 11.118], [4.024, 8.981, 14.546], [9.054, 3.645, 17.528], [4.71, 1.079, 12.375], [8.975, 8.517, 17.482], [2.127, 3.444, 16.893], [2.125, 1.9, 15.032]]}, "run_times": ["melt and quench of 2 cells with the learned potential PET-MAD, 64 runs (162 atoms): 2,331 to 4,431 s each on 4 vCPUs (AMD EPYC, Intel Xeon).", "r²SCAN relaxation, 128 runs (162 atoms): 132 to 919 s each on 16 vCPUs (AMD EPYC, Intel Xeon).", "HSE06 single point, 4 runs (162 atoms): 407 to 680 s each on 16 vCPUs (AMD EPYC, Intel Xeon)."]}